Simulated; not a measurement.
{"material": "amorphous SiO₂/largely crystalline HfO₂ with an oxide layer of 75% Sc and 25% C", "family": "dipole layers between amorphous silica and largely crystalline hafnia", "design": {"dopant": "Sc", "codopant": "C", "share": 25}, "added_cations_1e14_per_cm2": {"C": 1.81, "Sc": 5.44}, "method": "Learned potentials made this structure. NEP89 quenched the two films, and PET-MAD relaxed them, and then, with every mass set to 25 u, melted the middle of the stack at 5000 K, held it at 3200 K for 4.5 ps, cooled it to 1400 K in 9 ps and then to 100 K, and relaxed it. r²SCAN at 500 eV (PAW, Γ point, dipole correction) then relaxed it for up to 12 steps, towards 0.12 eV/Å. Atoms tagged 0 stayed where the potentials put them, and those tagged 2 moved as one body. The undoped stacks' and crystalline oxides' values were calculated beforehand in the DFT code, with the same PAW files. A threshold shift is the vacuum step of a blank, which is the same stack with a layer of HfO₂, less this stack's. In trials with C alone, no chain of bonds joined the silica to the hafnia in 12 of 16 cells. The shift of such a cell is that of two separate faces with the oxide between them, and not of a bonded gate stack. About half of the carbon was free CO₂.", "check_against_measurements": "This method missed its check: for six elements, differences between mean shifts were 0.32 V off, where 0.25 was allowed and predicting no change gives 0.44. That supports a large change's direction, and not its size. The other quantities are unchecked. No measured shift was compared for C. Measured with Sc alone, in other stacks: −0.05 V for a whole film of its oxide, with fixed charge taken out (Adachi et al., ECS Transactions 11(4), 157, 2007).", "limits": "There is no silicon channel, gate metal or fixed charge, and the layer was put at the interface by hand. The potentials have no explicit long-range electrostatics. PET-MAD's energies favour large dipoles more than r²SCAN's do, so it probably exaggerates differences between layers. The slab's free faces can set its gap. The melt's height is fixed by an assumed volume for each oxide, which the added thickness mostly repeats.", "note": "This is one small glass. Its step scatters from glass to glass by 0.6 to 1.2 V, depending on the layer, so only the mean of many is a prediction. A state's shares are as the DFT code divides it among the atoms, and another division would give other shares.", "zero_of_the_shifts": "The blank only adds HfO₂ to HfO₂, which should shift nothing, yet its vacuum step lies 0.26 ± 0.05 V from that of the stack with no layer, for an unknown cause. So the zero of these shifts is unsure by about that much, and those from the blank were mostly more negative than the measured ones. This layer's mean shift is negative from the blank and positive from the stack with no layer, so the calculation doesn't show which way it moves a threshold.", "threshold_shift_of_all_cells_V": {"mean": -0.112, "standard_error": 0.085, "cells": 128, "mean_from_the_stack_with_no_layer": 0.152}, "r2SCAN": {"vacuum_step_hafnia_less_silica_eV": -2.391, "slab_gap_eV": 3.089, "highest_filled_state_shares": {"O": 0.95, "Si": 0.0, "Hf": 0.0, "C": 0.03, "Sc": 0.02}, "lowest_empty_state_shares": {"O": 0.39, "Si": 0.0, "Hf": 0.61, "C": 0.0, "Sc": 0.0}, "threshold_shift_V": 0.806, "largest_force_left_eV_per_angstrom": 0.107, "dopants": {"C": {"effective_coordination_number": 2.8, "oxygen_bond_angstrom": 1.274, "share_of_its_oxygens_on_Si": 0.33, "share_of_its_oxygens_on_Hf": 0.17}, "Sc": {"effective_coordination_number": 4.86, "oxygen_bond_angstrom": 2.075, "share_of_its_oxygens_on_Si": 0.16, "share_of_its_oxygens_on_Hf": 0.63}}, "Si_O_Si_bridges": 45, "oxygens_on_one_Si": 6, "O_O_bonds": 0}, "structure_from_the_learned_potentials": {"cell_angstrom": [10.5, 10.5, 29.0], "elements": "O O Si O O O O Si O O O Si O O O Si O Si Si O O O O O O O Si O Si Si O O O Si O O Si O Si O Si O O O O Si O O Si O Si O O O O Si O O Si O O Si Si O O Si Si O Si Si O O O Hf O Hf O Hf Hf Hf Hf Hf O O O O O Hf O O O O O O O Hf O Hf O Hf O Hf O O Hf O Hf O Hf O O O Hf O O O O Hf O O O O O Hf O Hf Hf O O O Hf O Hf O O O O Hf O Hf O O O O O O C O C O Sc O Sc O Sc O O O Sc O O Sc Sc O O", "tags": "011101100111100111110100110110010101000001100110000011000111101100001101111222121222221211121211222122211122121111222122121211211211111122222121111111111111111111111", "positions_angstrom": [[8.967, 6.445, 8.205], [10.148, 0.136, 13.144], [1.346, 3.246, 11.899], [5.078, 6.819, 9.699], [9.405, 0.626, 8.091], [8.035, 5.354, 12.341], [9.215, 4.74, 10.247], [9.169, 3.607, 6.336], [5.308, 5.463, 5.377], [7.58, 4.568, 16.467], [6.324, 6.214, 15.116], [7.638, 6.906, 11.899], [3.472, 7.604, 11.596], [7.286, 8.563, 7.969], [1.901, 3.538, 7.618], [4.076, 10.032, 14.146], [8.26, 0.395, 10.368], [2.016, 4.338, 9.016], [9.527, 10.422, 9.507], [3.065, 9.583, 9.886], [4.008, 9.13, 7.458], [3.597, 4.728, 9.148], [6.119, 5.39, 7.81], [0.86, 5.498, 8.878], [4.096, 9.929, 12.518], [8.205, 2.736, 11.726], [3.455, 10.267, 8.453], [6.533, 2.464, 9.658], [3.092, 9.168, 11.468], [6.698, 5.622, 6.258], [3.082, 10.198, 5.296], [0.286, 0.392, 10.357], [2.336, 0.606, 7.629], [0.672, 0.278, 11.926], [7.866, 4.524, 5.911], [1.486, 1.664, 12.191], [9.377, 0.523, 6.464], [7.292, 7.122, 5.902], [1.704, 3.716, 6.015], [3.676, 7.601, 5.162], [1.979, 0.696, 6.035], [1.628, 9.475, 12.031], [6.073, 7.222, 12.128], [3.804, 6.419, 7.342], [4.608, 0.813, 8.976], [4.137, 3.793, 12.303], [6.037, 0.958, 11.423], [8.884, 2.026, 6.012], [8.414, 7.812, 8.879], [9.402, 3.874, 7.921], [4.685, 5.792, 8.533], [0.396, 0.261, 5.887], [1.546, 3.472, 10.292], [2.56, 3.934, 12.712], [2.661, 4.949, 5.452], [9.754, 5.168, 8.826], [0.123, 4.007, 5.654], [10.417, 3.875, 12.39], [7.395, 1.661, 10.833], [4.569, 5.19, 11.643], [7.915, 7.329, 10.363], [7.172, 8.71, 6.335], [8.971, 4.17, 11.711], [4.17, 2.674, 11.08], [8.358, 9.813, 5.966], [4.127, 9.036, 5.841], [3.829, 6.07, 5.759], [2.122, 2.226, 5.459], [4.779, 6.72, 11.297], [5.157, 1.714, 10.23], [5.762, 9.239, 5.669], [9.61, 8.84, 9.195], [9.018, 6.181, 17.983], [5.611, 7.661, 16.2], [2.636, 10.367, 14.729], [3.845, 9.416, 22.303], [0.343, 5.534, 23.783], [2.092, 1.579, 23.406], [3.967, 0.04, 18.333], [7.34, 4.172, 22.313], [5.564, 7.611, 19.666], [2.093, 6.831, 23.411], [9.083, 5.582, 21.831], [7.345, 7.98, 23.838], [9.08, 0.331, 21.82], [0.342, 7.977, 23.834], [3.939, 9.046, 20.212], [0.342, 4.168, 22.308], [7.327, 6.433, 19.823], [3.532, 1.448, 17.098], [7.23, 8.97, 19.938], [5.595, 8.301, 22.022], [7.352, 3.347, 20.243], [2.092, 5.581, 21.828], [0.287, 9.044, 20.225], [0.172, 10.461, 18.422], [7.34, 2.727, 23.835], [7.342, 9.418, 22.303], [9.089, 3.055, 22.019], [9.169, 7.536, 19.619], [9.092, 8.301, 22.019], [0.341, 9.417, 22.304], [7.337, 0.285, 23.777], [0.604, 6.696, 19.369], [7.371, 9.893, 18.022], [0.434, 1.234, 20.108], [9.088, 1.581, 23.405], [5.591, 3.055, 22.022], [1.971, 2.582, 19.72], [5.594, 5.584, 21.829], [3.614, 6.66, 19.364], [9.735, 7.07, 14.71], [7.444, 4.787, 18.45], [5.648, 6.276, 17.92], [3.844, 0.282, 23.776], [2.094, 3.052, 22.016], [0.343, 2.725, 23.828], [9.235, 2.332, 19.99], [5.59, 0.332, 21.818], [3.843, 7.976, 23.833], [1.021, 1.958, 17.916], [2.093, 8.302, 22.019], [5.923, 0.763, 18.819], [5.594, 6.831, 23.416], [3.607, 1.338, 19.832], [4.081, 4.905, 18.354], [5.59, 1.578, 23.406], [0.43, 4.275, 16.523], [5.311, 8.862, 18.008], [0.334, 0.284, 23.776], [5.465, 2.351, 19.939], [0.307, 3.811, 20.217], [2.093, 8.026, 19.805], [0.94, 2.211, 15.175], [7.437, 8.192, 16.602], [2.215, 4.128, 18.356], [7.339, 5.535, 23.793], [9.091, 6.832, 23.415], [3.839, 2.724, 23.835], [3.843, 4.168, 22.31], [2.09, 0.329, 21.823], [2.08, 9.471, 18.333], [3.842, 5.534, 23.785], [3.901, 3.8, 20.204], [6.496, 0.077, 16.189], [10.136, 0.308, 16.497], [6.056, 1.036, 15.457], [5.683, 3.64, 18.398], [9.672, 7.321, 13.43], [9.241, 8.925, 18.228], [0.227, 4.935, 18.328], [8.678, 0.866, 18.723], [0.735, 0.293, 14.788], [4.614, 8.705, 14.903], [9.996, 2.53, 16.522], [8.414, 7.777, 13.062], [5.031, 3.596, 13.611], [0.048, 7.17, 12.623], [2.325, 2.996, 16.411], [6.497, 2.204, 15.6], [5.166, 0.777, 14.529], [5.746, 4.191, 15.312], [8.319, 6.435, 15.931], [9.112, 3.523, 18.362], [3.973, 4.433, 16.379]]}, "structure_after_r2SCAN": {"cell_angstrom": [10.5, 10.5, 29.0], "elements": "O O Si O O O O Si O O O Si O O O Si O Si Si O O O O O O O Si O Si Si O O O Si O O Si O Si O Si O O O O Si O O Si O Si O O O O Si O O Si O O Si Si O O Si Si O Si Si O O O Hf O Hf O Hf Hf Hf Hf Hf O O O O O Hf O O O O O O O Hf O Hf O Hf O Hf O O Hf O Hf O Hf O O O Hf O O O O Hf O O O O O Hf O Hf Hf O O O Hf O Hf O O O O Hf O Hf O O O O O O C O C O Sc O Sc O Sc O O O Sc O O Sc Sc O O", "tags": "011101100111100111110100110110010101000001100110000011000111101100001101111222121222221211121211222122211122121111222122121211211211111122222121111111111111111111111", "positions_angstrom": [[8.967, 6.445, 8.205], [10.01, 0.094, 12.987], [1.328, 3.2, 11.883], [5.071, 6.817, 9.704], [9.405, 0.626, 8.091], [7.999, 5.297, 12.321], [9.21, 4.729, 10.241], [9.169, 3.607, 6.336], [5.308, 5.463, 5.377], [7.402, 4.477, 16.293], [6.112, 6.134, 14.976], [7.622, 6.861, 11.89], [3.448, 7.604, 11.593], [7.286, 8.563, 7.969], [1.901, 3.538, 7.618], [3.855, 10.009, 14.08], [8.244, 0.334, 10.363], [2.013, 4.336, 9.012], [9.518, 10.405, 9.486], [3.024, 9.567, 9.854], [4.008, 9.13, 7.458], [3.592, 4.734, 9.15], [6.119, 5.39, 7.81], [0.86, 5.498, 8.878], [3.94, 9.984, 12.46], [8.219, 2.688, 11.711], [3.455, 10.267, 8.453], [6.562, 2.426, 9.645], [3.001, 9.143, 11.418], [6.698, 5.622, 6.258], [3.082, 10.198, 5.296], [0.284, 0.434, 10.284], [2.336, 0.606, 7.629], [0.618, 0.254, 11.849], [7.866, 4.524, 5.911], [1.45, 1.614, 12.177], [9.377, 0.523, 6.464], [7.292, 7.122, 5.902], [1.704, 3.716, 6.015], [3.676, 7.601, 5.162], [1.979, 0.696, 6.035], [1.512, 9.404, 11.947], [6.06, 7.2, 12.12], [3.804, 6.419, 7.342], [4.608, 0.813, 8.976], [4.11, 3.762, 12.234], [6.023, 0.95, 11.421], [8.884, 2.026, 6.012], [8.414, 7.812, 8.879], [9.402, 3.874, 7.921], [4.685, 5.792, 8.533], [0.396, 0.261, 5.887], [1.546, 3.461, 10.289], [2.55, 3.849, 12.719], [2.661, 4.949, 5.452], [9.754, 5.168, 8.826], [0.123, 4.007, 5.654], [10.408, 3.844, 12.374], [7.4, 1.614, 10.826], [4.5, 5.201, 11.656], [7.93, 7.333, 10.378], [7.172, 8.71, 6.335], [8.963, 4.134, 11.689], [4.159, 2.684, 10.993], [8.358, 9.813, 5.966], [4.127, 9.036, 5.841], [3.829, 6.07, 5.759], [2.122, 2.226, 5.459], [4.755, 6.72, 11.293], [5.174, 1.706, 10.209], [5.762, 9.239, 5.669], [9.625, 8.825, 9.19], [8.769, 6.089, 17.815], [5.38, 7.572, 16.044], [2.406, 10.275, 14.67], [3.585, 9.284, 22.124], [0.084, 5.403, 23.603], [1.832, 1.448, 23.227], [3.709, -0.048, 18.161], [7.081, 4.04, 22.134], [5.31, 7.514, 19.484], [1.834, 6.7, 23.232], [8.824, 5.45, 21.652], [7.086, 7.848, 23.658], [8.821, 0.199, 21.64], [0.083, 7.846, 23.654], [3.682, 8.924, 20.046], [0.083, 4.037, 22.129], [7.076, 6.334, 19.658], [3.267, 1.392, 16.984], [6.972, 8.865, 19.776], [5.336, 8.17, 21.843], [7.096, 3.254, 20.068], [1.832, 5.449, 21.648], [0.036, 8.944, 20.055], [-0.082, 10.375, 18.266], [7.081, 2.595, 23.656], [7.083, 9.286, 22.124], [8.83, 2.924, 21.84], [8.919, 7.435, 19.437], [8.832, 8.17, 21.84], [0.082, 9.285, 22.125], [7.078, 0.153, 23.598], [0.356, 6.602, 19.19], [7.134, 9.804, 17.858], [0.173, 1.139, 19.955], [8.829, 1.449, 23.226], [5.331, 2.923, 21.842], [1.714, 2.479, 19.53], [5.334, 5.452, 21.65], [3.341, 6.574, 19.136], [9.734, 6.966, 14.746], [7.196, 4.697, 18.265], [5.418, 6.165, 17.754], [3.585, 0.15, 23.597], [1.835, 2.92, 21.837], [0.083, 2.593, 23.649], [8.982, 2.246, 19.804], [5.33, 0.2, 21.638], [3.584, 7.844, 23.654], [0.739, 1.868, 17.764], [1.833, 8.17, 21.84], [5.666, 0.665, 18.651], [5.335, 6.699, 23.236], [3.349, 1.231, 19.68], [3.824, 4.806, 18.156], [5.331, 1.446, 23.227], [0.18, 4.152, 16.344], [5.058, 8.766, 17.84], [0.075, 0.152, 23.596], [5.207, 2.26, 19.743], [0.057, 3.716, 20.037], [1.839, 7.934, 19.62], [0.675, 2.079, 15.038], [7.205, 8.087, 16.464], [1.96, 4.029, 18.175], [7.08, 5.403, 23.614], [8.832, 6.7, 23.236], [3.58, 2.592, 23.656], [3.583, 4.036, 22.13], [1.83, 0.197, 21.644], [1.823, 9.393, 18.165], [3.583, 5.402, 23.606], [3.648, 3.702, 20.02], [6.286, -0.027, 16.047], [9.829, 0.226, 16.361], [5.829, 0.978, 15.391], [5.437, 3.548, 18.207], [9.651, 7.195, 13.461], [8.999, 8.832, 18.072], [-0.019, 4.836, 18.14], [8.417, 0.769, 18.578], [0.49, 0.151, 14.688], [4.412, 8.66, 14.771], [9.697, 2.432, 16.333], [8.385, 7.661, 13.123], [5.061, 3.482, 13.48], [-0.001, 7.019, 12.628], [2.041, 2.923, 16.226], [6.301, 2.122, 15.585], [4.887, 0.78, 14.515], [5.565, 4.111, 15.216], [8.102, 6.368, 15.744], [8.859, 3.427, 18.183], [3.722, 4.346, 16.2]]}, "run_times": ["melt and quench of 2 cells with the learned potential PET-MAD, 64 runs (165 atoms): 2,082 to 5,912 s each on 4 vCPUs (AMD EPYC, Intel Xeon).", "r²SCAN relaxation, 128 runs (165 atoms): 123 to 1,053 s each on 16 vCPUs (AMD EPYC, Intel Xeon).", "HSE06 single point, 4 runs (165 atoms): 531 to 640 s each on 16 vCPUs (AMD EPYC, Intel Xeon)."]}